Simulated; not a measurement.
{"formula": "Hf2TeS6", "space_group": "C2/m", "property": "point defect", "of": {"defect": "F on S's site", "site": ["S", "4i", 0.4932, 0, 0.7389]}, "method": {"name": "HSE06 supercell at one k-point, with the atoms held where r²SCAN+rVV10 left them after a search in PBEsol, and corrected for its size", "program": "VASP 6.6.1, with our DFT code for the band gap and the permittivities, and pydefect 0.10.1 for the correction"}, "notes": ["Charges from +1 to −1 were calculated, in a supercell of 54 atoms whose images lie 11.0 Å apart. There, at one mean-value k-point, away from Γ, VASP relaxed 13 defect structures with PBEsol, and then, with r²SCAN+rVV10, the best at each charge that the defect held. A relaxation stops, often at its first step in the second functional, once it is predicted to gain under 4 meV more in the first or 8 meV in the second, and that gain is counted. One that runs out of steps may have up to 50 meV left. The size correction (after Kumagai and Oba) uses a static permittivity of 5 to 137 by axis. Of three sites it is on the one that is lowest at a charge of +1, by 0.06 and 0.38 eV in PBEsol. Its other charges were started only there, and on another site its levels may differ.", "VASP then ran HSE06 on four of the defect's structures and on the perfect cell, with the atoms held. Those are the states that were stable in r²SCAN or might become so, and the hybrid hasn't tested any other charge. The valence-band top is the perfect cell's highest level, moved by r²SCAN's step from its k-point to the true top, and the gap of 1.8 eV is HSE06's by our DFT code. These values leave out spin–orbit coupling, which hardly changes the ground state's gap.", "Only the nearest neighbours are listed, so longer bonds may be left out.", "The remaining notes are on the crystal's structure and ground state.", "The gap in r²SCAN+rVV10 is typically 20 to 30% too narrow, by our tests."], "values": {"host_band_gap_eV": 1.75, "stable_charges": [1, -1], "transition_levels": [{"charges": "+1/-1", "above_valence_band_eV": 1.27, "below_conduction_band_eV": 0.49}]}, "structure": {"cell": {"a": 16.123, "b": 3.676, "c": 7.354, "beta": 102.36}, "sites": [["Hf", "4i", 0.3307, 0, 0.6625], ["Te", "2a", 0, 0, 0], ["S", "4i", 0.1673, 0, 0.0951], ["S", "4i", 0.1698, 0, 0.5785], ["S", "4i", 0.4932, 0, 0.7389]], "relaxed_in": "r²SCAN+rVV10", "starting_structure": "a calculated one from the Alexandria database"}, "ground_state": {"method": "r²SCAN+rVV10", "program": "our DFT code", "energy_above_hull_meV_per_atom": 71, "magnetic_order": "none"}, "notes_on_the_results": {"notes": ["As the Fermi level rises through the gap, the defect's charge goes from +1 to −1. (+1/−1) lies 1.27 eV above the valence-band top and 0.49 eV below the conduction-band bottom. It takes more than one electron at once (negative U), and there the charge 0 lies 0.13 eV higher.", "Counting from the valence-band top, the study from r²SCAN+rVV10's energies, in the same gap, has (+1/−1) at 1.11 eV.", "At a charge of +1, it has 1 Hf at 1.99 Å and 2 Te at 2.76 Å, where S had 1 Hf at 2.56 Å and 2 Te at 2.64 Å, and lies 0.6 Å off the site. At a charge of −1, it has 1 Hf at 1.93 Å, where S had 1 Hf at 2.56 Å and 2 Te at 2.64 Å (of which 2 Te are now 3.12 Å away), and lies 0.9 Å off the site."], "on_the_method": {"known_error": "Twenty donors' levels were 0.13 eV from measured ones on average, but the eight deeper than 0.1 eV were 0.3 off and the worst 1.2."}}, "run_times": {"this_property": ["Our DFT code, r²SCAN single point, 2 runs (9 atoms): 9 s (36 k-points) and 13 s (200 k-points) on 4 vCPUs (AMD EPYC).", "Our DFT code, r²SCAN single point with band energies, 3 runs (9 atoms, 36 k-points): from 11 s (bands at 25 k-points) to 22 s (bands at 110 k-points) on 4 vCPUs (AMD EPYC), summing to 48 s.", "Our DFT code, HSE06 single point with band energies (9 atoms, 80 k-points, bands at 4 k-points): 97 s on 16 vCPUs (AMD EPYC).", "Our DFT code, r²SCAN single point with band energies (9 atoms, 96 k-points, bands at 4 k-points): 18 s on 4 vCPUs (Intel Xeon).", "Our DFT code, r²SCAN DFPT Γ-point phonons, permittivity and Born charges with their ground state (9 atoms, 80 k-points, further k-points of its own for the field's response): 38 s on 16 vCPUs (AMD EPYC).", "Our DFT code, r²SCAN DFPT Γ-point phonons with their ground state (9 atoms, 288 k-points): 74 s on 16 vCPUs (Intel Xeon).", "pydefect, finite-size charge corrections, 17 runs: 3 to 4 s each on 4 vCPUs (AMD EPYC), summing to 62 s.", "Its runs, timed or not, include those on the perfect crystal, and the semilocal search for the defect's structures."]}}